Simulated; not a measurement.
{"subject": "ZnO with As on 6.25% of the Zn sites (2.6×10²¹ cm⁻³)", "series": ["Dopants on 6.25% of the Zn sites of ZnO (2.6×10²¹ cm⁻³)", "As on Zn in ZnO"], "host": {"name": "ZnO", "space_group": "P6_3mc", "conventional_vectors_ang": {"a": [3.235, 0.0, 0.0], "b": [-1.618, 2.802, 0.0], "c": [0.0, 0.0, 5.212]}, "about": "Its lattice was relaxed beforehand in our DFT code, with r²SCAN.", "conduction_edge_at": "Γ", "valence_edge_at": "Γ"}, "cell": {"about": "One neutral dopant in a periodic cell with the undoped lattice, so the dopants form an ordered array, all of them substitutional, with no pairs, clusters or compensating defects. It doesn't show whether so much can be dissolved, or how much of it would be active in a real sample. In particular, one neutral dopant can't form a negative DX centre by taking another's electron.", "formula": "Zn15O16As", "nearest_dopants_apart_ang": 6.5, "vectors_ang": [[6.471, 0.0, 0.0], [3.235, 5.604, 0.0], [0.0, 0.0, 10.423]]}, "structure": {"method": "r²SCAN in VASP 6.6.1 (our patched build), on a k-mesh of 4×4×4, shifted off Γ, with our own optimiser. PBEsol first relaxed 6 starts with no symmetry in a cell of 72 atoms: the dopant on its site, with its neighbours moved out or in, with a bond broken in either of two ways, and shaken. r²SCAN then relaxed the lowest few there, each with the symmetry that it nearly had, and the best once more with no symmetry and a bond stretched. That search was repeated in a cell of 32 atoms, where free electrons cost more, and its best form, if new, was tried too. The lowest, and up to five others that might be lower at this concentration, were then relaxed in this cell. A form with less symmetry is taken only if it's lower by about 0.03 eV. In r²SCAN, a dopant whose valence differs from the replaced atom's began with a moment, and unless one is given lost it, or was lower without it. A hybrid's own relaxation, which wasn't run, might trap a carrier that this leaves free.", "known_error": "The search can miss a lower form for a dopant with two or more spare electrons. ", "site": "Zn site, beside 4 O", "point_group": "m", "keeps_the_site's_symmetry": false, "dopant's_move_ang": 0.29, "bonds_ang": ["O 1.780", "O 1.780", "O 1.831", "O 2.998"], "the_replaced_atom's_bonds_ang": ["O 1.971", "O 1.971", "O 1.971", "O 1.978"], "atoms_near_the_dopant_ang": ["As 0.000 0.000 0.000", "O 0.237 1.672 -0.562", "O 1.567 -0.631 -0.562", "O 0.332 0.192 1.790", "O -2.449 -1.414 -0.996", "Zn -1.368 -0.790 2.593", "Zn -1.370 -2.710 -0.087", "Zn -3.032 0.169 -0.087", "O 0.097 0.056 -3.198"], "other_forms": [{"energy_over_it_eV": 0.86, "site": "Zn site, beside 4 O", "point_group": "3m", "keeps_the_site's_symmetry": true, "dopant's_move_ang": 0.2, "bonds_ang": ["O 1.888", "O 2.034", "O 2.034", "O 2.034"]}]}, "lattice_strain": {"method": "r²SCAN in VASP 6.6.1 (our patched build): the doped cell's stress, less the undoped cell's and corrected for the plane waves' cutoff and the forces left on its atoms, over the host's stiffness. This is the strain that would free the cell, to first order, averaged over the dopant's orientations. It includes the free carriers' own effect. The bands below are at the undoped lattice, and the gap's further change is the undoped host's under this strain, in r²SCAN.", "known_error": "Against measured lattices, for 17 dopants in Si, Ge, diamond, GaAs, GaSb and two oxides, the median error in the strain over the dopants' density was 0.25 Å³, or 9%, with every sign right, which passed our check. In those oxides, Nb's in SrTiO₃ was 1% too large, and Sn's in In₂O₃ 37% too small. It has no layered host.", "mean_linear_strain_percent": 0.346, "by_axis_percent": {"across c": 0.647, "along c": -0.256}, "linear_strain_over_the_dopants'_density_ang3": 1.31, "gap's_further_change_eV": -0.004}, "bands": {"method": "Each method is a self-consistent run in VASP 6.6.1 (our patched build) on the structure above, with a Gaussian smearing of 0.08 eV and no spin–orbit coupling. Our own script unfolds its orbitals by projecting them on the host's Bloch states. A doped cell's band edge is where most of the weight of the host's edge state has gone, so the dopant's own states may lie in the gap beyond it. Where the dopant splits degenerate states, an edge or valley is the mean of those that fold onto one k-point of the cell. Changes are from the same cell with no dopant, and an edge's own shift is against the mean potential at the cores of the host's atoms beyond the dopant's neighbours. A share on an atom is that of the weight within all the atoms' spheres. Carriers count as free where over half of their orbital (or 35%, if that gives a whole number of them) lies on the host's few states nearest the edge, or nearly all on its nearest dozen, and the edge itself holds some. Two filled orbitals that share one such state evenly count as one. The plane waves reach 430 eV, with the PAW files As_GW, O_GW and Zn_GW. The undoped host's Fermi surface for that many carriers comes from fine k-meshes of its primitive cell, in the same method, at 0 K, and gives the rigid bands' values. The unfolded band's shift and slope at one pair of k-points then give the values with the dopant, and those with the same carriers in a uniform background in its place. Those points lie away from the array's Bragg planes, on HSE06's surface for the nearest of 0.5, 1, 2 or 3 carriers in the cell. An ordered array also slows an orbital just by mixing in the host's states that it folds nearby, as a random alloy wouldn't. So the slope is divided by that which the same mixture of up to 14 of the nearest would have in the rigid bands. The Fermi level and the edges keep the array's repulsion between those states, except among nearly level ones, whose mean is taken. The optical mass is ne²/ε₀ωp², with ωp unscreened, so a measured plasma edge lies lower by about √ε∞. It has no enhancement by phonons. None of these functionals has the carriers' dynamical screening, which narrows a real doped crystal's gap, and only the hybrid has part of their exchange. The absorption edge is the lowest vertical transition that the carriers don't block, whether or not it's allowed, with no excitons or band tails. The band that holds no carriers is taken to shift as its edge does. The array folds host states near the conduction edge onto each other, and the dopant's self-consistent potential mixes them. The scattering potential is the root-mean-square matrix element between those that first become nearly level, about 1.05 eV from the edge and 0.60 Å⁻¹ apart, times the cell's volume. Where a second band is nearly level at the same wavevector, the mean includes the element with it too, which may be zero by symmetry. In the Born approximation the rate of scattering between them goes as its square. It isn't a mobility, and says nothing of scattering between other states. It's left out where the dopant mixes them strongly with further levels. Levels are from the doped cell's valence edge, and their ranges are over the k-points that were run. The dopant's own are the states with over a quarter of their weight on it, within the energies that were looked at.", "known_error": "The masses missed our check against measured plasma energies: for 10 pairs of host and dopant, HSE06's median error was 32%, and the meta-GGAs' 19 to 34%. In HSE06, Mo in In₂O₃ got no mass, and counts as a miss. P in Ge was within 1%, Sn in In₂O₃ about 10% too light, C in GaAs 45% too heavy, and Nb in SrTiO₃ 65% too light. Two labs' masses for Al in ZnO themselves differ by a factor of 1.8. The rise of the absorption edge, or of the Fermi level over the valence edge, missed our check: for 10 donors in oxides and GaN, HSE06's was always above the measured one, by a median of 0.24 eV, or 82%, and the meta-GGAs' by 0.23 to 0.29 eV. It had the right order in 39 of the 41 pairs of one lab's samples that differ by over 0.05 eV. The gap's narrowing by carriers missed our check: for Si in β-Ga₂O₃ and Zn in GaAs, HSE06 gave only about 12% of that inferred from measurements, and the meta-GGAs about 5%. Which of a dopant's carriers are bound, and its own levels, weren't checked against measurements, and one dopant in a cell can't be a mixture of charge states. Mo on 6.25% of In₂O₃'s In sites has no free electrons here in HSE06, though measured Mo-doped films have 2 to 5×10²⁰ cm⁻³. In our tests on F in ZnO and Al in Si, a cutoff of 620 eV with finer grids moved the meta-GGAs' change of gap, Fermi level and mass by at most 1%. For Al in 54 atoms of Si, a finer k-mesh moved HSE06's by 3%, 1% and under 1%. The array's shape matters. For 147 dopants in two shapes of cell, scaled to one concentration, r²SCAN's change of gap differed by a median of 0.012 eV (28% of it), and for one in ten by over 0.04 eV, or more than its own size. Between two shapes of cell, for 120 donors and acceptors in r²SCAN, the dopant's effect on the Fermi level differed by a median of 0.006 eV (2% of its depth), and for one in ten by over 0.04 eV (9%). Its effect on the mass differed by under 4% of the mass for nine in ten.", "HSE06, a screened hybrid": {"k_mesh": "3×3×3, through Γ", "spin": "It was run without spin.", "outcome": "Each dopant gives 1 free electron to the host's conduction band, or 2.6×10²¹ cm⁻³.", "undoped_gap_eV": 2.514, "gap_change_eV": 0.274, "conduction_edge": {"shift_eV": 0.245, "weight_kept_percent": 79, "on_the_dopant_percent": 6.9, "split_between": [{"shift_eV": -2.946, "weight_percent": 7}, {"shift_eV": 0.245, "weight_percent": 79}]}, "valence_edge": {"shift_eV": -0.029, "weight_kept_percent": 68, "on_the_dopant_percent": 0.7, "split_between": [{"shift_eV": -0.067, "weight_percent": 21}, {"shift_eV": -0.011, "weight_percent": 46}]}, "free_electrons": {"with_the_dopant": {"fermi_level_above_the_conduction_edge_eV": 1.311, "fermi_level_above_the_valence_edge_eV": 4.099, "absorption_edge's_rise_eV": 1.82, "optical_mass_in_electron_masses": 0.623, "unscreened_plasma_energy_eV": 2.42}, "undoped_in_a_uniform_background": {"gap_change_eV": -0.273, "fermi_level_above_the_conduction_edge_eV": 1.854, "absorption_edge's_rise_eV": 1.816, "optical_mass_in_electron_masses": 0.53, "unscreened_plasma_energy_eV": 2.62}, "undoped_with_rigid_bands": {"fermi_level_above_the_conduction_edge_eV": 1.76, "absorption_edge's_rise_eV": 1.995, "optical_mass_in_electron_masses": 0.55, "optical_mass_by_axis": {"across c": 0.557, "along c": 0.537}, "unscreened_plasma_energy_eV": 2.57, "states_at_the_fermi_level_per_eV_cm3": 3.1e+21}}, "band_at_the_fermi_surface": {"slope_over_the_undoped_band's": 0.88, "with_only_the_seven_nearest_put_down_to_the_array": 0.84, "with_the_array's_own_slowing": 0.7, "weight_kept_percent": 63, "on_the_dopant_percent": 7.0, "mostly_in_its_shell": "p", "on_the_replaced_atom_when_undoped_percent": 2.7}, "scattering_potential_for_electrons_eV_ang3": 170.0, "impurity_bands_in_the_gap": [{"mean_eV": 0.06, "range_eV": [-0.01, 0.11], "filled_percent": 100, "on_the_dopant_percent": 16, "on_its_neighbours_percent": 53, "can_hold_electrons": 2}], "energies_looked_at_eV": [-1.2, 6.3], "notes": ["The dopant's effect on the Fermi level's depth is uncertain. Against the uniform background it's -0.54 eV by the sampled k-points, but -0.50 eV by the two cells' own k-meshes, of a depth of 1.31 eV.", "The mass with the dopant is rough, and may change much with the cell, since the band keeps only 63% of its weight at the sampled k-points."]}, "r²SCAN, a meta-GGA": {"k_mesh": "6×6×6, shifted off Γ", "spin": "It was run without spin.", "outcome": "Each dopant gives 1 free electron to the host's conduction band, or 2.6×10²¹ cm⁻³.", "undoped_gap_eV": 1.232, "gap_change_eV": 0.505, "conduction_edge": {"shift_eV": 0.484, "weight_kept_percent": 76, "on_the_dopant_percent": 7.9, "split_between": [{"shift_eV": -1.824, "weight_percent": 8}, {"shift_eV": 0.484, "weight_percent": 76}]}, "valence_edge": {"shift_eV": -0.021, "weight_kept_percent": 66, "on_the_dopant_percent": 0.1, "split_between": [{"shift_eV": -0.105, "weight_percent": 12}, {"shift_eV": -0.003, "weight_percent": 54}]}, "free_electrons": {"with_the_dopant": {"fermi_level_above_the_conduction_edge_eV": 1.23, "fermi_level_above_the_valence_edge_eV": 2.967, "absorption_edge's_rise_eV": 1.96, "optical_mass_in_electron_masses": 0.685, "unscreened_plasma_energy_eV": 2.31}, "undoped_in_a_uniform_background": {"gap_change_eV": -0.057, "fermi_level_above_the_conduction_edge_eV": 1.785, "absorption_edge's_rise_eV": 1.954, "optical_mass_in_electron_masses": 0.583, "unscreened_plasma_energy_eV": 2.5}, "undoped_with_rigid_bands": {"fermi_level_above_the_conduction_edge_eV": 1.769, "absorption_edge's_rise_eV": 1.994, "optical_mass_in_electron_masses": 0.584, "optical_mass_by_axis": {"across c": 0.592, "along c": 0.57}, "unscreened_plasma_energy_eV": 2.5, "states_at_the_fermi_level_per_eV_cm3": 3.3e+21}, "rigid_bands'_change_with_spin_orbit_coupling": {"fermi_level's_depth_eV": 0.0, "optical_mass_percent": 0}}, "band_at_the_fermi_surface": {"slope_over_the_undoped_band's": 0.85, "with_only_the_seven_nearest_put_down_to_the_array": 0.81, "with_the_array's_own_slowing": 0.68, "weight_kept_percent": 62, "on_the_dopant_percent": 7.0, "mostly_in_its_shell": "p", "on_the_replaced_atom_when_undoped_percent": 2.6}, "scattering_potential_for_electrons_eV_ang3": 150.0, "notes": ["The dopant's effect on the Fermi level's depth is uncertain. Against the uniform background it's -0.56 eV by the sampled k-points, but -0.43 eV by the two cells' own k-meshes, of a depth of 1.23 eV.", "The mass with the dopant is rough, and may change much with the cell, since the band keeps only 62% of its weight at the sampled k-points."]}, "TASK, a meta-GGA made for band gaps": {"k_mesh": "6×6×6, shifted off Γ", "spin": "It was run without spin.", "outcome": "Each dopant gives 1 free electron to the host's conduction band, or 2.6×10²¹ cm⁻³.", "undoped_gap_eV": 2.068, "gap_change_eV": 0.361, "conduction_edge": {"shift_eV": 0.35, "weight_kept_percent": 80, "on_the_dopant_percent": 6.0}, "valence_edge": {"shift_eV": -0.011, "weight_kept_percent": 66, "on_the_dopant_percent": 0.1, "split_between": [{"shift_eV": -0.09, "weight_percent": 13}, {"shift_eV": 0.009, "weight_percent": 52}]}, "free_electrons": {"with_the_dopant": {"fermi_level_above_the_conduction_edge_eV": 1.183, "fermi_level_above_the_valence_edge_eV": 3.612, "absorption_edge's_rise_eV": 1.775, "optical_mass_in_electron_masses": 0.697, "unscreened_plasma_energy_eV": 2.29}, "undoped_in_a_uniform_background": {"gap_change_eV": -0.145, "fermi_level_above_the_conduction_edge_eV": 1.741, "absorption_edge's_rise_eV": 1.827, "optical_mass_in_electron_masses": 0.556, "unscreened_plasma_energy_eV": 2.56}, "undoped_with_rigid_bands": {"fermi_level_above_the_conduction_edge_eV": 1.711, "absorption_edge's_rise_eV": 1.943, "optical_mass_in_electron_masses": 0.559, "optical_mass_by_axis": {"across c": 0.567, "along c": 0.545}, "unscreened_plasma_energy_eV": 2.55, "states_at_the_fermi_level_per_eV_cm3": 3.2e+21}}, "band_at_the_fermi_surface": {"slope_over_the_undoped_band's": 0.8, "with_only_the_seven_nearest_put_down_to_the_array": 0.76, "with_the_array's_own_slowing": 0.61, "weight_kept_percent": 55, "on_the_dopant_percent": 10.0, "mostly_in_its_shell": "p", "on_the_replaced_atom_when_undoped_percent": 2.7}, "scattering_potential_for_electrons_eV_ang3": 160.0, "notes": ["The dopant's effect on the Fermi level's depth is uncertain. Against the uniform background it's -0.56 eV by the sampled k-points, but -0.39 eV by the two cells' own k-meshes, of a depth of 1.18 eV.", "The mass with the dopant is rough, and may change much with the cell, since the band keeps only 55% of its weight at the sampled k-points."]}, "LAK, a meta-GGA made for gaps and bonding": {"k_mesh": "6×6×6, shifted off Γ", "spin": "It was run without spin.", "outcome": "Each dopant gives 1 free electron to the host's conduction band, or 2.6×10²¹ cm⁻³.", "undoped_gap_eV": 1.464, "gap_change_eV": 0.494, "conduction_edge": {"shift_eV": 0.475, "weight_kept_percent": 77, "on_the_dopant_percent": 7.3, "split_between": [{"shift_eV": -2.041, "weight_percent": 7}, {"shift_eV": 0.475, "weight_percent": 77}]}, "valence_edge": {"shift_eV": -0.019, "weight_kept_percent": 66, "on_the_dopant_percent": 0.1, "split_between": [{"shift_eV": -0.098, "weight_percent": 13}, {"shift_eV": 0.0, "weight_percent": 53}]}, "free_electrons": {"with_the_dopant": {"fermi_level_above_the_conduction_edge_eV": 1.213, "fermi_level_above_the_valence_edge_eV": 3.171, "absorption_edge's_rise_eV": 1.931, "optical_mass_in_electron_masses": 0.688, "unscreened_plasma_energy_eV": 2.3}, "undoped_in_a_uniform_background": {"gap_change_eV": -0.026, "fermi_level_above_the_conduction_edge_eV": 1.746, "absorption_edge's_rise_eV": 1.945, "optical_mass_in_electron_masses": 0.578, "unscreened_plasma_energy_eV": 2.51}, "undoped_with_rigid_bands": {"fermi_level_above_the_conduction_edge_eV": 1.737, "absorption_edge's_rise_eV": 1.962, "optical_mass_in_electron_masses": 0.579, "optical_mass_by_axis": {"across c": 0.585, "along c": 0.567}, "unscreened_plasma_energy_eV": 2.51, "states_at_the_fermi_level_per_eV_cm3": 3.3e+21}}, "band_at_the_fermi_surface": {"slope_over_the_undoped_band's": 0.84, "with_only_the_seven_nearest_put_down_to_the_array": 0.8, "with_the_array's_own_slowing": 0.66, "weight_kept_percent": 61, "on_the_dopant_percent": 7.5, "mostly_in_its_shell": "p", "on_the_replaced_atom_when_undoped_percent": 2.7}, "scattering_potential_for_electrons_eV_ang3": 150.0, "notes": ["The dopant's effect on the Fermi level's depth is uncertain. Against the uniform background it's -0.53 eV by the sampled k-points, but -0.40 eV by the two cells' own k-meshes, of a depth of 1.21 eV.", "The mass with the dopant is rough, and may change much with the cell, since the band keeps only 61% of its weight at the sampled k-points."]}, "agreement": "The methods agree on the number of free carriers. At the undoped lattice the gap widens in HSE06, r²SCAN, TASK and LAK. Against the rigid bands', the optical mass rises in HSE06, r²SCAN, TASK and LAK."}, "run_times": ["PBEsol relaxation of a doped cell in VASP, 12 runs (32 to 72 atoms): 170 to 1,155 s each on 8 vCPUs (AMD EPYC).", "r²SCAN relaxation of a doped cell in VASP, 7 runs (32 to 72 atoms): 1,256 to 9,288 s each on 32 vCPUs (AMD EPYC, Intel Xeon).", "r²SCAN relaxation of a doped cell in VASP, 8 runs (32 atoms): 607 to 2,856 s each on 16 vCPUs (AMD EPYC).", "r²SCAN bands of the doped cell in VASP (32 atoms): 592 s on 32 vCPUs (AMD EPYC).", "r²SCAN stress of the doped cell in VASP (32 atoms): 985 s on 32 vCPUs (AMD EPYC).", "r²SCAN stress of the undoped cell in VASP (32 atoms): 1,227 s on 16 vCPUs (AMD EPYC).", "r²SCAN bands of the undoped cell in VASP (32 atoms): 494 s on 16 vCPUs (AMD EPYC).", "r²SCAN bands of the undoped cell with carriers in a uniform background in VASP (32 atoms): 445 s on 16 vCPUs (AMD EPYC).", "TASK bands of the doped cell in VASP (32 atoms): 878 s on 32 vCPUs (AMD EPYC).", "TASK bands of the undoped cell in VASP (32 atoms): 482 s on 16 vCPUs (AMD EPYC).", "TASK bands of the undoped cell with carriers in a uniform background in VASP (32 atoms): 405 s on 16 vCPUs (Intel Xeon).", "LAK bands of the doped cell in VASP (32 atoms): 758 s on 32 vCPUs (Intel Xeon).", "LAK bands of the undoped cell in VASP (32 atoms): 256 s on 16 vCPUs (AMD EPYC).", "LAK bands of the undoped cell with carriers in a uniform background in VASP (32 atoms): 278 s on 16 vCPUs (AMD EPYC).", "HSE06 bands of the doped cell in VASP (32 atoms): 3,410 s on 32 vCPUs (AMD EPYC).", "HSE06 bands of the undoped cell in VASP (32 atoms): 2,194 s on 32 vCPUs (Intel Xeon).", "HSE06 bands of the undoped cell with carriers in a uniform background in VASP (32 atoms): 1,983 s on 32 vCPUs (AMD EPYC)."]}